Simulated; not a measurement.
{"formula": "HgC4N2H4Br2", "space_group": "C2/m", "property": "Seebeck coefficient against doping and temperature", "of": {"carriers": "holes"}, "method": {"name": "Boltzmann equation at a constant relaxation time, on r²SCAN's bands with spin–orbit coupling and without rVV10", "program": "The DFT code and BoltzTraP2 26.3.1", "known_error": "In our only tests with gaps over 1 eV in r²SCAN, on three oxides and TiCoSb, whose gaps reach 2.2 eV, it fell short of all 14 measured coefficients, typically by a third."}, "notes": ["BoltzTraP2 interpolated the bands from 275 k-points that symmetry leaves distinct, and misses further points near the edges by about 1 meV.", "Each mass is that of one parabolic band with as many holes and the same conductivity or Seebeck coefficient.", "While one sign of carrier conducts, the coefficient depends on how the relaxation time changes with energy, and not on its length. The second set of values has scattering in proportion to the density of states, which in doped crystals missed measurements by more, nearly always falling short, and sometimes had the wrong sign.", "The highest power factor is sought among the dopings of 10¹⁷ to 10²¹ per cm³ that give the coefficient the carriers' own sign, and leave the Fermi level within 0.5 eV of the gap.", "Doping only moves the Fermi level in the static crystal's bands, which is crude at 10²¹ per cm³. Phonon drag and polarons are left out, and whether the crystal can be so doped or so heated isn't calculated.", "The remaining notes are on the crystal's structure and ground state.", "The gap in r²SCAN+rVV10 is typically 20 to 30% too narrow, by our tests."], "caution": "Some of these results are doubtful; see the notes after them.", "structure": {"cell": {"a": 12.265, "b": 7.67, "c": 3.905, "beta": 94.79}, "sites": [["Hg", "2a", 0, 0, 0], ["C", "8j", 0.0881, 0.4094, 0.9233], ["N", "4g", 0, 0.3207, 0], ["H", "8j", 0.159, 0.3357, 0.859], ["Br", "4i", 0.1637, 0, 0.5308]], "relaxed_in": "r²SCAN+rVV10", "starting_structure": "a measured one from the Crystallography Open Database"}, "values": {"net_doping_per_cm3": [1e+18, 1e+19, 1e+20, 1e+21], "seebeck_coefficient_microvolt_per_K": {"300 K": [646, 449, 254, 70], "600 K": [708, 510, 311, 114], "900 K": [739, 541, 342, 144]}, "seebeck_coefficient_with_scattering_by_density_of_states_microvolt_per_K": {"300 K": [597, 400, 220, 81], "600 K": [692, 494, 298, 103], "900 K": [721, 523, 324, 121]}, "seebeck_coefficient_by_axis_microvolt_per_K": {"best conducting": {"300 K": [654, 456, 260, 71], "600 K": [708, 509, 310, 107], "900 K": [732, 534, 335, 132]}, "second": {"300 K": [593, 395, 199, 35], "600 K": [675, 477, 282, 226], "900 K": [765, 567, 373, 238]}, "third": {"300 K": [603, 405, 214, 118], "600 K": [767, 569, 378, 130], "900 K": [831, 632, 435, 217]}}, "conductivity_over_relaxation_time_1e18_per_ohm_m_s": {"300 K": [0.021, 0.21, 2.1, 18], "600 K": [0.019, 0.19, 1.9, 17], "900 K": [0.017, 0.17, 1.6, 15]}, "conductivity_over_relaxation_time_by_axis_1e18_per_ohm_m_s": {"best conducting": {"300 K": [0.055, 0.55, 5.5, 52], "600 K": [0.051, 0.51, 5.1, 46], "900 K": [0.044, 0.44, 4.4, 39]}, "second": {"300 K": [0.0055, 0.054, 0.49, 2.1], "600 K": [0.0033, 0.033, 0.31, 2.3], "900 K": [0.0028, 0.028, 0.28, 3.1]}, "third": {"300 K": [0.0022, 0.022, 0.2, 1.2], "600 K": [0.002, 0.02, 0.2, 2.2], "900 K": [0.0026, 0.026, 0.26, 2.5]}}, "fermi_level_below_the_valence_band_top_eV": {"300 K": [-0.13, -0.07, 0.0, 0.1], "600 K": [-0.31, -0.19, -0.07, 0.09], "900 K": [-0.51, -0.33, -0.15, 0.07]}, "conductivity_mass_in_electron_masses": {"300 K": [1.3, 1.3, 1.4, 1.5], "600 K": [1.5, 1.5, 1.5, 1.7], "900 K": [1.7, 1.7, 1.7, 1.9]}, "seebeck_mass_in_electron_masses": {"300 K": [3.3, 3.3, 3.3, 2.4], "600 K": [2.6, 2.6, 2.6, 2.1], "900 K": [2.2, 2.2, 2.2, 1.9]}, "highest_power_factor_over_relaxation_time_1e10_W_per_m_K2_s": {"300 K": 16, "600 K": 27, "900 K": 33}, "doping_at_that_power_factor_per_cm3": {"300 K": 3e+20, "600 K": 5e+20, "900 K": 6e+20}, "seebeck_coefficient_at_that_power_factor_microvolt_per_K": {"300 K": 164, "600 K": 179, "900 K": 184}, "gap_of_these_bands_eV": 2.15}, "ground_state": {"method": "r²SCAN+rVV10", "program": "dft", "energy_above_hull_meV_per_atom": 249, "magnetic_order": "none"}, "notes_on_the_results": {"notes": ["The bands have a gap of 2.15 eV, against a gap of 2.20 eV without spin–orbit coupling.", "Within 0.3 eV of their top, the valence bands have maxima at Γ (one valley), at the zone-boundary point k = (1, 0, 0) (one valley, 0.01 eV lower) and at the zone-boundary point k = (0, 0, 0.5) (one valley, 0.15 eV lower). Here k is in the reciprocal axes of the conventional cell. Valleys with a barrier of under 15 meV between them count as one.", "The values without an axis are for grains of all orientations side by side. In so low a symmetry the axes are the conductivity's principal ones, which are found anew at each doping and temperature. It can conduct under 5% as well along the second and along the third as it does at best, so the coefficient there is of little use.", "The remaining notes are on the crystal's structure and ground state.", "Learned potentials relaxed some other structures of this formula and put them higher, and DFT didn't calculate them, so one may still be lower."]}, "run_times": {"this_property": ["r²SCAN single point, 2 runs (13 atoms): 6 s (48 k-points) and 9 s (210 k-points) on 4 vCPUs (AMD EPYC).", "r²SCAN single point with band energies (13 atoms, 48 k-points, bands at 117 k-points): 7 s on 16 vCPUs (AMD EPYC).", "r²SCAN single point with band energies, 2 runs (13 atoms, 48 k-points): 7 s (bands at 51 k-points) and 7 s (bands at 15 k-points) on 4 vCPUs (AMD EPYC).", "r²SCAN+SOC single point with band energies, 3 runs (13 atoms, 48 k-points): from 9 s (bands at 87 k-points) to 12 s (bands at 164 k-points) on 16 vCPUs, summing to 32 s.", "BoltzTraP2, band interpolation and Boltzmann transport (13 atoms, 6 bands, 275 irreducible k-points): 5 s on 4 vCPUs (AMD EPYC).", "BoltzTraP2, band interpolation and search for valleys (13 atoms, 6 bands, 275 irreducible k-points): 3 s on 4 vCPUs (AMD EPYC).", "Together these used 13 vCPU-minutes."]}}